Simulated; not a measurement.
{"material": "amorphous SiO₂/largely crystalline HfO₂ with an oxide layer of 50% Al and 50% Na", "family": "dipole layers between amorphous silica and largely crystalline hafnia", "design": {"dopant": "Na", "codopant": "Al", "share": 50}, "added_cations_1e14_per_cm2": {"Al": 3.63, "Na": 3.63}, "method": "Learned potentials made this structure. NEP89 quenched the two films, and PET-MAD relaxed them, and then, with every mass set to 25 u, melted the middle of the stack at 5000 K, held it at 3200 K for 4.5 ps, cooled it to 1400 K in 9 ps and then to 100 K, and relaxed it. r²SCAN at 500 eV (PAW, Γ point, dipole correction) then relaxed it for up to 12 steps, towards 0.12 eV/Å. Atoms tagged 0 stayed where the potentials put them, and those tagged 2 moved as one body. The undoped stacks' and crystalline oxides' values were calculated beforehand in the DFT code, with the same PAW files. A threshold shift is the vacuum step of a blank, which is the same stack with a layer of HfO₂, less this stack's.", "check_against_measurements": "This method missed its check: for six elements, differences between mean shifts were 0.32 V off, where 0.25 was allowed and predicting no change gives 0.44. That supports a large change's direction, and not its size. The other quantities are unchecked. Measured with Al alone, in other stacks: +40 mV for each 10¹⁴/cm² (Suarez-Segovia et al., IEEE Electron Device Letters), and +0.12 V for 0.56 nm of its oxide (Zheng et al., IEEE Transactions on Electron Devices, 2022). No measured shift was compared for Na.", "limits": "There is no silicon channel, gate metal or fixed charge, and the layer was put at the interface by hand. The potentials have no explicit long-range electrostatics. PET-MAD's energies favour large dipoles more than r²SCAN's do, so it probably exaggerates differences between layers. The slab's free faces can set its gap. The melt's height is fixed by an assumed volume for each oxide, which the added thickness mostly repeats.", "note": "This is one small glass. Its step scatters from glass to glass by 0.6 to 1.2 V, depending on the layer, so only the mean of many is a prediction. A state's shares are as the DFT code divides it among the atoms, and another division would give other shares.", "zero_of_the_shifts": "The blank only adds HfO₂ to HfO₂, which should shift nothing, yet its vacuum step lies 0.26 ± 0.05 V from that of the stack with no layer, for an unknown cause. So the zero of these shifts is unsure by about that much, and those from the blank were mostly more negative than the measured ones.", "threshold_shift_of_all_cells_V": {"mean": -0.811, "standard_error": 0.077, "cells": 125, "mean_from_the_stack_with_no_layer": -0.545}, "r2SCAN": {"vacuum_step_hafnia_less_silica_eV": -0.859, "slab_gap_eV": 3.962, "highest_filled_state_shares": {"O": 0.94, "Si": 0.01, "Hf": 0.01, "Al": 0.03, "Na": 0.01}, "lowest_empty_state_shares": {"O": 0.4, "Si": 0.0, "Hf": 0.6, "Al": 0.0, "Na": 0.0}, "threshold_shift_V": -1.526, "largest_force_left_eV_per_angstrom": 0.096, "dopants": {"Al": {"effective_coordination_number": 3.92, "oxygen_bond_angstrom": 1.764, "share_of_its_oxygens_on_Si": 0.43, "share_of_its_oxygens_on_Hf": 0.5}, "Na": {"effective_coordination_number": 4.08, "oxygen_bond_angstrom": 2.367, "share_of_its_oxygens_on_Si": 0.67, "share_of_its_oxygens_on_Hf": 0.28}}, "Si_O_Si_bridges": 44, "oxygens_on_one_Si": 8, "O_O_bonds": 0}, "structure_from_the_learned_potentials": {"cell_angstrom": [10.5, 10.5, 28.0], "elements": "O Si Si Si O O O Si O O O Si Si O Si O Si Si Si O Si O O Si O O O Si Si O O O O O Si O O Si O O Si O O O O Si O O Si O O O O Si O Si O O O Si Si O O Si O O O O O O O O Hf O O Hf O O O O Hf O O Hf Hf O Hf O O O Hf O Hf O O O O O Hf O Hf O O O Hf O O Hf O O Hf Hf O O Hf O O O O Hf Hf O O O O Hf O Hf O O Hf O O O Hf O O O Hf O Hf O O Hf Al O O O O O Al O Na Na O Na Al Na Al O", "tags": "1110001111100100011011100101100111000101100000110010101100000111001000012121221112122112221111122121211122121111212222112211112222121122222211211111111111111111", "positions_angstrom": [[2.978, 4.709, 11.997], [3.794, 5.471, 10.84], [6.466, 7.304, 9.058], [1.159, 3.825, 5.89], [6.919, 7.622, 5.906], [6.469, 1.469, 6.127], [10.327, 4.14, 9.88], [10.42, 3.578, 11.461], [9.945, 10.386, 12.861], [8.214, 0.138, 10.876], [3.87, 9.371, 11.278], [8.874, 3.632, 6.215], [10.361, 4.846, 8.391], [5.844, 0.406, 12.806], [3.841, 4.795, 5.694], [1.033, 4.197, 7.477], [7.846, 0.888, 6.804], [7.116, 0.824, 9.924], [4.593, 9.546, 9.852], [4.77, 3.497, 5.295], [8.997, 5.861, 13.233], [1.309, 2.881, 11.935], [1.748, 9.15, 10.156], [8.081, 8.376, 6.79], [1.217, 0.791, 8.127], [8.934, 5.401, 14.766], [1.856, 8.238, 7.308], [2.632, 8.298, 11.257], [0.859, 10.238, 9.353], [8.982, 2.022, 6.509], [10.392, 9.069, 8.759], [6.365, 8.071, 12.44], [5.342, 8.145, 9.768], [9.417, 7.385, 12.969], [2.26, 1.358, 7.024], [3.602, 4.779, 7.293], [3.718, 9.927, 8.517], [9.564, 0.732, 11.578], [2.317, 4.683, 5.101], [6.543, 2.122, 10.827], [5.536, 1.844, 12.207], [7.567, 8.204, 8.349], [1.594, 2.268, 5.875], [10.159, 4.002, 5.264], [4.715, 6.122, 5.372], [6.066, 3.047, 6.178], [3.04, 6.85, 10.434], [5.696, 0.156, 9.773], [0.318, 7.854, 7.783], [0.245, 6.421, 8.557], [0.19, 0.709, 10.418], [8.157, 9.908, 6.248], [3.032, 3.13, 14.064], [4.162, 3.597, 8.235], [9.326, 2.386, 11.724], [6.536, 6.657, 11.805], [7.372, 3.883, 5.654], [3.384, 2.216, 7.836], [7.768, 0.681, 8.39], [3.17, 9.232, 7.141], [5.41, 7.195, 6.382], [4.048, 4.291, 9.698], [5.208, 5.781, 11.535], [2.848, 3.151, 12.406], [5.585, 6.609, 7.897], [2.811, 0.039, 6.248], [3.926, 2.11, 11.78], [9.612, 7.793, 6.662], [8.996, 4.578, 7.538], [4.389, 8.449, 6.45], [5.712, 3.369, 7.75], [7.219, 6.503, 10.249], [4.208, 0.049, 22.47], [0.019, 8.611, 15.24], [5.68, 0.05, 21.085], [2.931, 0.163, 18.769], [2.915, 8.807, 22.842], [8.2, 7.048, 20.89], [4.555, 10.163, 17.76], [1.837, 7.391, 17.037], [0.377, 1.757, 17.371], [8.204, 3.549, 20.892], [2.104, 8.794, 19.243], [4.208, 3.55, 22.472], [6.792, 5.302, 21.376], [7.012, 0.069, 17.139], [10.161, 5.346, 16.275], [5.675, 7.051, 21.083], [0.109, 1.799, 22.893], [0.108, 8.801, 22.895], [5.644, 1.562, 17.511], [5.076, 4.886, 15.529], [8.148, 3.418, 18.776], [7.073, 7.083, 17.068], [1.76, 5.287, 19.228], [2.955, 0.05, 20.884], [5.356, 8.798, 22.898], [4.613, 7.32, 17.632], [9.46, 3.549, 22.473], [7.91, 9.505, 14.329], [1.542, 5.304, 21.371], [1.301, 5.063, 15.28], [9.78, 6.861, 17.471], [9.673, 3.872, 17.502], [1.545, 1.802, 21.369], [0.424, 7.053, 21.08], [5.348, 8.929, 15.046], [6.795, 1.8, 21.378], [1.628, 0.06, 17.264], [9.447, 1.802, 18.895], [5.833, 8.808, 16.874], [8.249, 7.259, 18.751], [5.68, 3.551, 21.086], [7.332, 5.364, 19.152], [1.544, 8.802, 21.368], [0.429, 0.051, 21.079], [0.107, 5.301, 22.895], [5.353, 5.301, 22.899], [9.577, 8.892, 18.828], [2.882, 3.571, 18.773], [9.458, 7.05, 22.472], [8.206, 0.044, 20.892], [4.23, 5.006, 18.466], [1.636, 1.825, 19.234], [2.156, 3.073, 16.99], [8.384, 0.049, 18.674], [2.953, 3.552, 20.888], [9.463, 0.048, 22.472], [8.166, 5.302, 22.846], [8.169, 1.802, 22.847], [0.375, 8.826, 17.133], [2.913, 5.306, 22.842], [4.969, 2.033, 15.788], [4.158, 1.964, 18.809], [6.794, 8.8, 21.376], [2.948, 7.059, 20.886], [0.428, 3.552, 21.08], [2.916, 1.803, 22.841], [4.205, 7.052, 22.471], [5.357, 1.8, 22.898], [2.887, 6.939, 18.609], [6.973, 1.722, 19.253], [8.166, 8.799, 22.849], [5.759, 5.448, 17.247], [6.321, 9.396, 13.635], [1.84, 7.92, 12.532], [9.994, 4.884, 12.323], [7.511, 5.626, 12.604], [5.799, 3.067, 13.232], [6.655, 3.503, 17.421], [4.877, 3.361, 14.698], [0.29, 2.351, 15.43], [8.856, 1.034, 14.911], [0.033, 7.412, 11.046], [9.644, 0.173, 16.997], [2.11, 7.264, 14.633], [1.717, 3.368, 15.297], [7.344, 4.115, 10.928], [9.473, 8.936, 13.861], [7.013, 8.824, 19.189]]}, "structure_after_r2SCAN": {"cell_angstrom": [10.5, 10.5, 28.0], "elements": "O Si Si Si O O O Si O O O Si Si O Si O Si Si Si O Si O O Si O O O Si Si O O O O O Si O O Si O O Si O O O O Si O O Si O O O O Si O Si O O O Si Si O O Si O O O O O O O O Hf O O Hf O O O O Hf O O Hf Hf O Hf O O O Hf O Hf O O O O O Hf O Hf O O O Hf O O Hf O O Hf Hf O O Hf O O O O Hf Hf O O O O Hf O Hf O O Hf O O O Hf O O O Hf O Hf O O Hf Al O O O O O Al O Na Na O Na Al Na Al O", "tags": "1110001111100100011011100101100111000101100000110010101100000111001000012121221112122112221111122121211122121111212222112211112222121122222211211111111111111111", "positions_angstrom": [[2.763, 4.804, 11.709], [3.751, 5.61, 10.729], [6.465, 7.299, 9.054], [1.159, 3.825, 5.89], [6.919, 7.622, 5.906], [6.469, 1.469, 6.127], [10.323, 4.187, 9.882], [10.311, 3.671, 11.462], [9.904, 10.549, 12.831], [8.097, 0.242, 10.911], [3.89, 9.411, 11.262], [8.874, 3.632, 6.215], [10.361, 4.846, 8.391], [5.777, 0.618, 12.638], [3.841, 4.795, 5.694], [1.033, 4.197, 7.477], [7.846, 0.888, 6.804], [7.066, 0.9, 9.871], [4.603, 9.564, 9.834], [4.77, 3.497, 5.295], [8.947, 6.083, 13.221], [1.18, 2.937, 11.928], [1.712, 9.333, 10.236], [8.081, 8.376, 6.79], [1.217, 0.791, 8.127], [9.073, 5.787, 14.777], [1.856, 8.238, 7.308], [2.62, 8.388, 11.218], [0.782, 10.292, 9.355], [8.982, 2.022, 6.509], [10.392, 9.069, 8.759], [6.338, 8.253, 12.268], [5.348, 8.174, 9.726], [9.366, 7.565, 12.774], [2.26, 1.358, 7.024], [3.602, 4.779, 7.293], [3.718, 9.927, 8.517], [9.472, 0.84, 11.535], [2.317, 4.683, 5.101], [6.457, 2.26, 10.622], [5.431, 2.012, 11.978], [7.567, 8.204, 8.349], [1.594, 2.268, 5.875], [10.159, 4.002, 5.264], [4.715, 6.122, 5.372], [6.066, 3.047, 6.178], [2.99, 6.986, 10.286], [5.667, 0.2, 9.73], [0.318, 7.854, 7.783], [0.245, 6.421, 8.557], [0.03, 0.812, 10.318], [8.157, 9.908, 6.248], [3.03, 3.328, 13.821], [4.162, 3.597, 8.235], [9.203, 2.492, 11.702], [6.45, 6.77, 11.802], [7.372, 3.883, 5.654], [3.384, 2.216, 7.836], [7.768, 0.681, 8.39], [3.17, 9.232, 7.141], [5.41, 7.195, 6.382], [4.133, 4.401, 9.652], [5.052, 5.96, 11.618], [2.751, 3.266, 12.199], [5.585, 6.609, 7.897], [2.811, 0.039, 6.248], [3.816, 2.225, 11.548], [9.612, 7.793, 6.662], [8.996, 4.578, 7.538], [4.389, 8.449, 6.45], [5.712, 3.369, 7.75], [7.135, 6.468, 10.274], [4.134, 0.398, 22.096], [-0.075, 8.734, 15.116], [5.606, 0.399, 20.711], [2.9, 0.511, 18.397], [2.841, 9.155, 22.468], [8.126, 7.397, 20.517], [4.534, 10.514, 17.428], [1.664, 7.399, 16.726], [0.346, 2.068, 17.014], [8.129, 3.898, 20.518], [1.987, 9.1, 18.783], [4.134, 3.898, 22.099], [6.718, 5.651, 21.003], [6.98, 0.428, 16.753], [10.492, 5.868, 16.154], [5.601, 7.399, 20.709], [0.035, 2.148, 22.519], [0.034, 9.149, 22.522], [5.626, 1.904, 17.188], [5.017, 5.22, 15.176], [8.16, 3.823, 18.382], [7.004, 7.425, 16.707], [1.694, 5.596, 18.87], [2.88, 0.399, 20.51], [5.282, 9.147, 22.524], [4.533, 7.667, 17.262], [9.386, 3.898, 22.099], [7.801, 9.634, 14.193], [1.467, 5.653, 20.997], [1.365, 5.331, 14.853], [9.735, 7.248, 17.368], [9.779, 4.332, 17.248], [1.471, 2.15, 20.996], [0.35, 7.401, 20.706], [5.161, 9.174, 14.745], [6.721, 2.148, 21.004], [1.616, 0.387, 16.899], [9.382, 2.163, 18.476], [5.789, 9.146, 16.535], [8.132, 7.613, 18.426], [5.606, 3.899, 20.712], [7.21, 5.72, 18.793], [1.47, 9.151, 20.994], [0.355, 0.4, 20.705], [0.032, 5.65, 22.522], [5.279, 5.65, 22.525], [9.479, 9.281, 18.605], [2.832, 3.897, 18.412], [9.384, 7.399, 22.099], [8.132, 0.392, 20.518], [4.172, 5.346, 18.093], [1.581, 2.158, 18.866], [2.096, 3.398, 16.641], [8.311, 0.411, 18.329], [2.878, 3.901, 20.515], [9.389, 0.396, 22.098], [8.092, 5.651, 22.472], [8.095, 2.151, 22.474], [0.32, 9.141, 16.977], [2.838, 5.654, 22.468], [4.964, 2.359, 15.47], [4.106, 2.305, 18.445], [6.719, 9.149, 21.002], [2.874, 7.408, 20.513], [0.353, 3.901, 20.706], [2.842, 2.151, 22.467], [4.131, 7.4, 22.097], [5.282, 2.148, 22.525], [2.85, 7.216, 18.274], [6.935, 2.1, 18.888], [8.092, 9.148, 22.475], [5.73, 5.782, 16.888], [6.242, 9.588, 13.415], [1.892, 7.919, 12.496], [9.827, 4.998, 12.267], [7.401, 5.83, 12.739], [5.71, 3.31, 12.908], [6.665, 3.864, 17.036], [4.82, 3.673, 14.39], [0.244, 2.59, 15.082], [8.73, 1.208, 14.698], [0.244, 7.048, 11.088], [9.635, 0.425, 16.7], [2.522, 7.409, 14.52], [1.647, 3.637, 14.947], [7.308, 4.125, 11.3], [9.387, 9.071, 13.746], [6.9, 9.2, 18.814]]}, "run_times": ["melt and quench of 2 cells with the learned potential PET-MAD, 64 runs (160 atoms): 2,497 to 6,176 s each on 4 vCPUs (AMD EPYC, Intel Xeon).", "r²SCAN relaxation, 125 runs (160 atoms): 102 to 936 s each on 16 vCPUs (AMD EPYC, Intel Xeon).", "HSE06 single point, 4 runs (160 atoms): 386 to 855 s each on 16 vCPUs (AMD EPYC, Intel Xeon)."]}